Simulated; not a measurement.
{"formula": "GdH2Cl", "space_group": "R-3m", "property": "relaxed structure and formation energy", "method": {"name": "r²SCAN+rVV10", "program": "dft", "known_error": "On layered crystals in our tests, it missed measured formation enthalpies by 0.08 eV per atom and volumes by 1.9% on average. Its competing phases and elements may have used any of our builds. Put on one zero, their energies agreed within 0.13 meV per atom in nine of ten, but about one magnetic run in fifty ended in another state."}, "notes": ["A learned potential took the relaxation's first steps, and DFT finished it. No distortion of lower symmetry was looked for, except any that an order of spins or orbitals brings, so the crystal may be unstable against one.", "The hull is built from a list of measured and predicted phases of these elements, in the same method. Most of those were relaxed by a learned potential and then loosely by DFT, which in a few left the potential's cell as it was.", "The formation energy leaves out zero-point energy, which matters with so much hydrogen.", "A label such as H1 counts that element's sites, in the structure's order.", "The formation energy is relative to ferromagnetic hcp Gd, H₂ molecules and Cl₂ molecules.", "Our list of phases has no other structure of this formula, so none was compared.", "Its gap is called direct or indirect in the zone of the magnetic cell, which is twice as large as the crystal's primitive cell and folds its bands.", "The gap in r²SCAN+rVV10 is typically 20 to 30% too narrow, by our tests.", "r²SCAN+rVV10 can choose the wrong magnetic order, or give one to a crystal that really has none."], "structure": {"cell": {"a": 3.743, "c": 29.326}, "sites": [["Gd", "6c", 0, 0, 0.1109], ["H", "6c", 0, 0, 0.1874], ["H", "6c", 0, 0, 0.4522], ["Cl", "6c", 0, 0, 0.2829]], "relaxed_in": "r²SCAN+rVV10", "before_relaxation": {"source": "a calculated one, made by putting other elements into a structure from the Materials Project or the Crystallography Open Database and relaxing it with the learned potential PET-OMat", "space_group": "R-3m", "cell": {"a": 3.772, "c": 30.52}, "sites": [["Gd", "6c", 0, 0, 0.1129], ["H", "6c", 0, 0, 0.187], ["H", "6c", 0, 0, 0.4544], ["Cl", "6c", 0, 0, 0.2787]]}}, "values": {"formation_energy_eV_per_atom": -1.412, "energy_above_hull_meV_per_atom": 0, "cohesive_energy_eV_per_atom": 3.98, "band_gap_eV": 1.84, "gap_is_direct": false, "least_direct_gap_eV": 2.12, "density_g_per_cm3": 5.45, "volume_Å3_per_atom": 14.83, "magnetic_order": "antiferromagnetic", "kind_of_order_is_decided_in_this_method": true, "net_moment_μB_per_formula_unit": 0.0, "dimensions_of_bonding": 2, "is_polar": false, "nearest_neighbours_Å": {"Gd–H": 2.17, "Gd–Cl": 2.8}, "neighbours": {"Gd": "7 H (3 at 2.17, 1 at 2.24 and 3 at 2.39 Å) and 3 Cl at 2.80 Å", "H1": "4 Gd (1 at 2.24 and 3 at 2.39 Å)", "H2": "3 Gd at 2.17 Å", "Cl": "3 Gd at 2.80 Å"}, "shortest_distances_of_other_pairs_Å": {"Gd–Gd": 3.74}, "lowest_mixture_of_other_formulas": [{"formula": "GdH3", "space_group": "P-3c1", "share_of_atoms": 0.5, "formation_energy_eV_per_atom": -0.698, "structure_is_from": "the Materials Project"}, {"formula": "GdHCl2", "space_group": "P6_3/mmc", "share_of_atoms": 0.5, "formation_energy_eV_per_atom": -2.084, "structure_is_from": "OQMD"}], "energy_above_that_mixture_meV_per_atom": -21}, "notes_on_the_results": {"notes": ["Through its 7 H and 3 Cl, Gd shares faces with 6 Gd, and edges with 3 Gd.", "The strongest bonds, judged by their lengths, form layers, and the shortest contact between those is Cl–Cl at 3.66 Å."]}, "run_times": {"relaxation_and_ground_state": ["r²SCAN+rVV10 single point, 12 runs (spin-polarised): from 4 s (8 atoms, 98 k-points, light settings) to 42 s (32 atoms, 32 k-points, light settings) on 4 vCPUs, summing to 2.2 min.", "r²SCAN+rVV10 relaxation, 2 runs (spin-polarised): 12 s (16 atoms, 196 k-points, 2 steps) and 14 s (8 atoms, 100 k-points, 7 steps) on 16 vCPUs (AMD EPYC).", "r²SCAN+rVV10 relaxation, 3 runs (8 atoms, spin-polarised, 2 steps): from 7 s (100 k-points) to 10 s (432 k-points) on 4 vCPUs, summing to 25 s.", "r²SCAN+rVV10 single point with band energies (16 atoms, 196 k-points, bands at 103 k-points, spin-polarised): 2.9 min on 4 vCPUs (AMD EPYC 7R43).", "r²SCAN+rVV10 single point with band energies (16 atoms, 196 k-points, bands at 24 k-points, spin-polarised): 58 s on 16 vCPUs (Intel Xeon).", "Together these used 45 vCPU-minutes."]}}